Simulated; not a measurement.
{"formula": "Pt", "space_group": "R-3m", "property": "Bader charges", "method": {"name": "r²SCAN, with Bader's analysis of the density", "program": "our DFT code", "known_error": "In our tests on over 100 crystals, our DFT code's and VASP's mean charges of an element differed by 0.01 e in the median, and by about 0.3 e at most, in perchlorates, where our DFT code's match a calculation with all the electrons."}, "notes": ["A Bader charge is not an oxidation state: in a salt it's usually smaller, and in an alloy it also counts how the atoms share the space.", "Our own script averages the atoms' charges, and gives any maximum of the density on a bond between two like atoms of a non-metal or metalloid to those atoms.", "Electrons between the atoms, as in an electride, count as an atom's unless the density has a maximum there.", "The values leave out spin–orbit coupling."], "caution": "The crystal's structure or ground state is in some doubt; see the notes after the results.", "structure": {"cell": {"a": 2.75, "c": 21.107}, "sites": [["Pt", "3a", 0, 0, 0], ["Pt", "6c", 0, 0, 0.2227]], "relaxed_in": "r²SCAN", "starting_structure": "a calculated one from the Open Quantum Materials Database"}, "values": {"mean_charges_e": {"Pt": 0.0}, "mean_basin_volumes_Å3": {"Pt": 15.4}}, "ground_state": {"method": "r²SCAN", "program": "our DFT code", "energy_above_hull_meV_per_atom": 44, "magnetic_order": "none"}, "notes_on_the_results": {"notes": ["The remaining notes are on the crystal's structure and ground state.", "Another structure of this formula, a measured one (COD 4334349) in space group Fm-3m, lies 42 meV per atom below the crystal."]}, "run_times": {"this_property": ["Our DFT code, r²SCAN single point with Bader charges (3 atoms, 5,488 k-points): 16 s on 4 vCPUs (AMD EPYC)."]}}